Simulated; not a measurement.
{"formula": "C12H13NO2", "space_group": "P2_1", "property": "Bader charges", "method": {"name": "r²SCAN+rVV10, with Bader's analysis of the density", "program": "our DFT code", "known_error": "In our tests on over 100 crystals, our DFT code's and VASP's mean charges of an element differed by 0.01 e in the median, and by about 0.3 e at most, in perchlorates, where our DFT code's match a calculation with all the electrons."}, "notes": ["Sites are numbered by element in the order of the structure's list, and are given only where an element's atoms differ by 0.05 e or more.", "A Bader charge is not an oxidation state: in a salt it's usually smaller, and in an alloy it also counts how the atoms share the space.", "Our own script averages the atoms' charges, and gives any maximum of the density on a bond between two like atoms of a non-metal or metalloid to those atoms.", "The remaining notes are on the crystal's structure and ground state.", "In a crystal of molecules, the gap in r²SCAN+rVV10 was typically 35 to 45% narrower than by G₀W₀ in our tests."], "values": {"mean_charges_e": {"C": 0.23, "H": 0.06, "O": -1.17, "N": -1.13}, "charges_of_unlike_sites_e": {"C1": 0.35, "C2": -0.05, "C3": -0.04, "C4": 0.46, "C5": -0.04, "C6": -0.04, "C7": -0.05, "C8": 1.46, "C9": -0.04, "C10": 0.81, "C11": -0.03, "C12": -0.02, "H1": 0.1, "H2": 0.06, "H3": 0.06, "H4": 0.07, "H5": 0.03, "H6": 0.06, "H7": 0.04, "H8": 0.06, "H9": 0.05, "H10": 0.02, "H11": 0.04, "H12": 0.09, "H13": 0.04, "O1": -1.25, "O2": -1.1}, "mean_basin_volumes_Å3": {"C": 9.5, "H": 6.6, "O": 16.7, "N": 11.4}}, "structure": {"cell": {"a": 7.956, "b": 5.683, "c": 11.047, "beta": 89.99}, "sites": [["C", "2a", 0.0477, 0, 0.3209], ["C", "2a", 0.0569, 0.3105, 0.8724], ["C", "2a", 0.0679, 0.4903, 0.7872], ["C", "2a", 0.1487, 0.2308, 0.3299], ["C", "2a", 0.1645, 0.3063, 0.9717], ["C", "2a", 0.1892, 0.6655, 0.8021], ["C", "2a", 0.2841, 0.4822, 0.9867], ["C", "2a", 0.2871, 0.7735, 0.4112], ["C", "2a", 0.2964, 0.6616, 0.9012], ["C", "2a", 0.3305, 0.9511, 0.2511], ["C", "2a", 0.4292, 0.1582, 0.6861], ["C", "2a", 0.4498, 0.8521, 0.35], ["H", "2a", 0.022, 0.469, 0.5954], ["H", "2a", 0.0365, 0.6734, 0.1381], ["H", "2a", 0.0828, 0.3857, 0.2967], ["H", "2a", 0.1534, 0.1667, 0.038], ["H", "2a", 0.1883, 0.2609, 0.4238], ["H", "2a", 0.2008, 0.804, 0.7351], ["H", "2a", 0.3368, 0.2245, 0.7505], ["H", "2a", 0.3545, 0.8987, 0.1575], ["H", "2a", 0.3647, 0.4803, 0.0658], ["H", "2a", 0.362, 0.0913, 0.6071], ["H", "2a", 0.3893, 0.7996, 0.9119], ["H", "2a", 0.4865, 0.4929, 0.6002], ["H", "2a", 0.4962, 0.0098, 0.7265], ["O", "2a", 0.2469, 0.6927, 0.5083], ["O", "2a", 0.2928, 0.1947, 0.2534], ["N", "2a", 0.1876, 0.8345, 0.3118]], "relaxed_in": "r²SCAN+rVV10", "starting_structure": "a measured one from the Crystallography Open Database"}, "ground_state": {"method": "r²SCAN+rVV10", "program": "our DFT code", "energy_above_hull_meV_per_atom": 213, "magnetic_order": "none"}, "notes_on_the_results": {"notes": ["The basins leave out 2% of the cell, where the density is under 0.001 electrons per bohr³."]}, "run_times": {"this_property": ["Our DFT code, r²SCAN+rVV10 single point with Bader charges (56 atoms, 90 k-points): 19 s on 16 vCPUs (AMD EPYC)."]}}